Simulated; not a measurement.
{"formula": "ZrCuAgIn", "space_group": "F-43m", "property": "Bader charges", "method": {"name": "r²SCAN, with Bader's analysis of the density", "program": "our DFT code", "known_error": "In our tests on over 100 crystals, our DFT code's and VASP's mean charges of an element differed by 0.01 e in the median, and by about 0.3 e at most, in perchlorates, where our DFT code's match a calculation with all the electrons."}, "notes": ["A Bader charge is not an oxidation state: in a salt it's usually smaller, and in an alloy it also counts how the atoms share the space.", "Our own script averages the atoms' charges, and gives any maximum of the density on a bond between two like atoms of a non-metal or metalloid to those atoms.", "Electrons between the atoms, as in an electride, count as an atom's unless the density has a maximum there."], "structure": {"cell": {"a": 6.587}, "sites": [["Zr", "4a", 0, 0, 0], ["Cu", "4c", 0.25, 0.25, 0.25], ["Ag", "4d", 0.75, 0.75, 0.75], ["In", "4b", 0.5, 0.5, 0.5]], "relaxed_in": "r²SCAN", "starting_structure": "a calculated one from the Open Quantum Materials Database"}, "values": {"mean_charges_e": {"Zr": 1.48, "Cu": -0.65, "Ag": -0.84, "In": 0.0}, "mean_basin_volumes_Å3": {"Zr": 15.0, "Cu": 16.8, "Ag": 20.1, "In": 19.6}}, "ground_state": {"method": "r²SCAN", "program": "our DFT code", "energy_above_hull_meV_per_atom": 75, "magnetic_order": "none"}, "run_times": {"this_property": ["Our DFT code, r²SCAN single point with Bader charges (4 atoms, 14×14×14 k-mesh): 13 s on 4 vCPUs (Intel Xeon)."]}}